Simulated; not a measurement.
{"formula": "Th2Ni17", "space_group": "P6_3/mmc", "property": "electric field gradients and quadrupole couplings", "method": {"name": "r²SCAN", "program": "our DFT code", "known_error": "In our tests on 74 crystals, none a known magnet or with a U, 83 quadrupole couplings lay typically 10% from the measured ones, but small ones can be far off, and in four salts with nearly degenerate d orbitals Fe's Mössbauer splittings were mostly 1.6 to 3 times too large."}, "notes": ["The gradients are for atoms at rest. Vzz is the tensor's principal value of largest size. A coupling is the size of eQVzz/h, for the isotope's tabulated quadrupole moment Q (Stone, IAEA, INDC(NDS)-0833, 2021). A site's number counts its element's sites in the structure's order.", "Spin–orbit coupling is left out, which can move the gradients at and beside Th. In our tests it moved some heavy elements' by next to nothing, and Bi's in Bi₂Se₃ by over half.", "The gradient at Ni1, Ni2, Ni3 and Ni4 is less sure than the known error says. In our repeats of gradients over 0.3 × 10²¹ V/m² that passed our other checks, our DFT code's and VASP's sizes differed by over a quarter at 17 of 48 sites of Ni and 12 of 44 of Ir, against 4% of all others.", "We haven't compared a gradient at Th1 and Th2 with measurement, so the known error doesn't cover it.", "The gradients are those of the magnetic state, whose order, uneven filling of the orbitals or slight distortion can give a site a gradient or an asymmetry that the structure's symmetry forbids. Where it makes a site's atoms differ, the largest is given. An NQR line leaves out the hyperfine field of that order, which would split it.", "The remaining notes are on the crystal's structure and ground state.", "r²SCAN can give a metal moments that are too large, or that the real one lacks, and can choose the wrong order."], "caution": "Some of these results are doubtful; see the notes after them.", "structure": {"cell": {"a": 8.296, "c": 7.989}, "sites": [["Th", "2b", 0, 0, 0.25], ["Th", "2c", "1/3", "2/3", 0.25], ["Ni", "4f", "1/3", "2/3", 0.6028], ["Ni", "6g", 0.5, 0, 0], ["Ni", "12j", 0.375, 0.0466, 0.25], ["Ni", "12k", 0.1658, 0.3316, 0.0193]], "relaxed_in": "r²SCAN", "starting_structure": "a calculated one from the Materials Project"}, "values": {"sites": {"Th1": {"Vzz_1e21_V_per_m2": 13.7, "asymmetry": 0.0, "isotope": "229Th", "quadrupole_coupling_size_MHz": 1030, "highest_NQR_line_MHz": 309}, "Th2": {"Vzz_1e21_V_per_m2": 9.6, "asymmetry": 0.0, "isotope": "229Th", "quadrupole_coupling_size_MHz": 722, "highest_NQR_line_MHz": 217}, "Ni1": {"Vzz_1e21_V_per_m2": 0.52, "asymmetry": 0.0, "Vzz_axis": "along c (towards a neighbouring Ni)", "isotope": "61Ni", "quadrupole_coupling_size_MHz": 2.04, "highest_NQR_line_MHz": 1.02}, "Ni2": {"Vzz_1e21_V_per_m2": 1.66, "asymmetry": 0.83, "Vzz_axis": "at 64° to its shortest bond (to Ni)", "isotope": "61Ni", "quadrupole_coupling_size_MHz": 6.52, "highest_NQR_line_MHz": 3.62}, "Ni3": {"Vzz_1e21_V_per_m2": -1.53, "asymmetry": 0.54, "Vzz_axis": "along c", "isotope": "61Ni", "quadrupole_coupling_size_MHz": 6.01, "highest_NQR_line_MHz": 3.15}, "Ni4": {"Vzz_1e21_V_per_m2": 1.98, "asymmetry": 0.77, "Vzz_axis": "at 64° to its shortest bond (to Ni)", "isotope": "61Ni", "quadrupole_coupling_size_MHz": 7.77, "highest_NQR_line_MHz": 4.26}}}, "ground_state": {"method": "r²SCAN", "program": "our DFT code", "energy_above_hull_meV_per_atom": 20, "magnetic_order": "ferromagnetic"}, "notes_on_the_results": {"notes": ["At Ni3, a coarser mesh of k-points changes the gradient by 10%.", "By Löwdin's projections, Ni2's d orbitals hold 8.81 electrons, and dxy + dx²−y² − (dxz + dyz)/2 − dz² is −0.05, with z along the axis of Vzz; Ni3's d orbitals hold 8.83 electrons, and dxy + dx²−y² − (dxz + dyz)/2 − dz² is +0.07, with z along the axis of Vzz; Ni4's d orbitals hold 8.82 electrons, and dxy + dx²−y² − (dxz + dyz)/2 − dz² is −0.04, with z along the axis of Vzz. These counts move charge from anions to cations, so they compare only between sites with like neighbours, and to about 0.03 electron. A positive imbalance makes Vzz more positive, but uneven p orbitals, which aren't counted, often outweigh it.", "At Th1 and Th2, a coarser mesh of k-points may change the gradient by up to a quarter, or by 0.04 × 10²¹ V/m² where it is small.", "Where the asymmetry is near 1, Vzz's sign and axis say little."]}, "run_times": {"this_property": ["Our DFT code, r²SCAN single point with electric field gradients, 2 runs (38 atoms, spin-polarised): 2.8 min (150 k-points) and 4.2 min (7×7×7 k-mesh) on 16 vCPUs (Intel Xeon).", "Our DFT code, r²SCAN single point (38 atoms, 288 k-points, spin-polarised): 5.6 min on 16 vCPUs (Intel Xeon).", "Together these used 3.3 vCPU-hours."]}}